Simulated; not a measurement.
{"material": "amorphous SiO₂/largely crystalline HfO₂ with an oxide layer of 50% B and 50% Sc, at 10.9×10¹⁴ cations/cm²", "family": "thinner and thicker dipole layers between amorphous silica and largely crystalline hafnia", "design": {"dopant": "Sc", "codopant": "B", "share": 50, "cations": 12}, "added_cations_1e14_per_cm2": {"B": 5.44, "Sc": 5.44}, "method": "Learned potentials made this structure. NEP89 quenched the two films, and PET-MAD relaxed them, and then, with every mass set to 25 u, melted the middle of the stack at 5000 K, held it at 3200 K for 4.5 ps, cooled it to 1400 K in 9 ps and then to 100 K, and relaxed it. r²SCAN at 500 eV (PAW, Γ point, dipole correction) then relaxed it for up to 12 steps, towards 0.12 eV/Å. Atoms tagged 0 stayed where the potentials put them, and those tagged 2 moved as one body. The undoped stacks' and crystalline oxides' values were calculated beforehand in the DFT code, with the same PAW files. A threshold shift is the vacuum step of a blank, which is the same stack with a layer of HfO₂, less this stack's. The blank's layer has as many cations as this one. What HSE06 adds to the blank is taken from a blank with eight. No cell was tested for whether bonds still join the silica to the hafnia.", "check_against_measurements": "At this dose the method failed its check. With La, Al and Y, mean shifts from the blank were 0.37 V off, where predicting no shift gives 0.29, though the three came out in the measured order. From the stack with no layer, which wasn't the check's zero, they were 0.20 V off. The measured values were interpolated or scaled from other doses, and the other elements and quantities are unchecked at this one. No measured shift was compared for B. Measured with Sc alone, in other stacks: −0.05 V for a whole film of its oxide, with fixed charge taken out (Adachi et al., ECS Transactions 11(4), 157, 2007).", "limits": "There is no silicon channel, gate metal or fixed charge, and the layer was put at the interface by hand. The potentials have no explicit long-range electrostatics. PET-MAD's energies favour large dipoles more than r²SCAN's do, so it probably exaggerates differences between layers. The slab's free faces can set its gap. The melt's height is fixed by an assumed volume for each oxide, which the added thickness mostly repeats.", "note": "This is one small glass. Its step scatters from glass to glass by 0.6 to 1.2 V, depending on the layer, so only the mean of many is a prediction. A state's shares are as the DFT code divides it among the atoms, and another division would give other shares.", "zero_of_the_shifts": "The blank only adds HfO₂ to HfO₂, which should shift nothing, yet its vacuum step lies 0.41 ± 0.05 V from that of the stack with no layer, for an unknown cause. So the zero of these shifts is unsure by about that much, and those from the blank were mostly more negative than the measured ones. This layer's mean shift is negative from the blank and positive from the stack with no layer, so the calculation doesn't show which way it moves a threshold.", "threshold_shift_of_all_cells_V": {"mean": -0.246, "standard_error": 0.081, "cells": 127, "mean_from_the_stack_with_no_layer": 0.161}, "r2SCAN": {"vacuum_step_hafnia_less_silica_eV": -2.457, "slab_gap_eV": 3.639, "highest_filled_state_shares": {"O": 0.95, "Si": 0.04, "Hf": 0.0, "Sc": 0.01, "B": 0.0}, "lowest_empty_state_shares": {"O": 0.39, "Si": 0.0, "Hf": 0.61, "Sc": 0.0, "B": 0.0}, "threshold_shift_V": 0.932, "largest_force_left_eV_per_angstrom": 0.639, "dopants": {"B": {"effective_coordination_number": 2.98, "oxygen_bond_angstrom": 1.371, "share_of_its_oxygens_on_Si": 0.14, "share_of_its_oxygens_on_Hf": 0.36}, "Sc": {"effective_coordination_number": 4.3, "oxygen_bond_angstrom": 2.03, "share_of_its_oxygens_on_Si": 0.4, "share_of_its_oxygens_on_Hf": 0.6}}, "Si_O_Si_bridges": 41, "oxygens_on_one_Si": 14, "O_O_bonds": 0}, "structure_from_the_learned_potentials": {"cell_angstrom": [10.5, 10.5, 30.0], "elements": "O O Si Si O O O O O Si O O O Si Si Si O O Si O Si O O Si O Si O Si O O O O O O O Si Si O Si O Si Si Si O O O Si Si O Si O O O O Si O O Si O O O O O O Si O O O O O Si O Hf O O O O Hf Hf Hf O O O O O Hf O Hf O Hf O O O O Hf Hf O O Hf O O O Hf Hf Hf O O O O Hf O O Hf O O Hf Hf O O O O O O O O Hf O Hf O O O O Hf O O O Hf Hf O Hf O O Hf O Sc O O B O B Sc O O B O O Sc B O B O O O O O Sc O O O O B O Sc Sc", "tags": "010111000101001111101011001110110110000000100001010000011011101101010011221212221111212121112222121211121222112221121122122111121112122122211212111111111111111111111111111111", "positions_angstrom": [[4.548, 9.423, 6.411], [9.642, 3.682, 9.521], [1.286, 8.733, 9.02], [1.432, 0.998, 10.056], [9.253, 2.153, 13.215], [3.0, 1.226, 10.538], [8.358, 1.677, 8.582], [8.595, 7.397, 7.875], [8.01, 4.345, 7.687], [3.7, 4.702, 11.136], [7.079, 8.586, 5.922], [0.504, 1.565, 11.274], [4.397, 6.359, 8.798], [4.321, 5.8, 7.302], [5.064, 7.108, 10.111], [10.358, 1.817, 17.611], [8.818, 8.318, 10.483], [8.518, 4.256, 11.926], [9.239, 4.807, 10.614], [0.946, 1.65, 8.564], [8.066, 7.338, 9.425], [2.76, 8.645, 8.333], [5.824, 1.292, 9.801], [1.899, 0.136, 14.671], [8.089, 6.135, 5.695], [7.242, 4.876, 6.342], [4.407, 8.278, 10.968], [4.313, 1.948, 9.892], [0.102, 3.011, 16.592], [6.336, 0.711, 5.44], [6.482, 7.618, 9.52], [2.434, 5.254, 10.262], [6.229, 2.314, 7.479], [8.715, 4.226, 14.761], [3.523, 4.457, 12.706], [0.662, 1.818, 6.953], [0.393, 9.435, 6.346], [3.767, 2.085, 8.413], [6.037, 2.273, 5.881], [2.039, 2.406, 6.377], [8.977, 3.139, 8.15], [6.831, 1.205, 8.479], [10.165, 0.984, 12.56], [0.237, 0.528, 6.047], [6.647, 10.227, 7.858], [4.456, 2.57, 5.74], [3.451, 2.866, 6.996], [8.865, 8.74, 12.056], [1.895, 8.942, 5.904], [1.25, 6.399, 10.512], [9.952, 2.892, 6.868], [6.951, 3.549, 5.37], [3.434, 4.455, 7.278], [9.718, 8.455, 5.752], [8.378, 7.651, 6.287], [4.445, 3.423, 10.494], [0.052, 5.541, 11.133], [3.227, 8.516, 6.759], [9.182, 10.32, 12.042], [1.859, 7.452, 11.524], [6.894, 6.308, 13.614], [3.613, 6.975, 6.431], [1.453, 10.113, 16.186], [4.986, 5.81, 11.193], [6.135, 9.835, 6.361], [8.218, 5.827, 9.936], [0.512, 7.299, 9.197], [6.478, 0.148, 17.141], [0.296, 9.447, 7.959], [5.799, 5.492, 6.736], [8.367, 3.498, 13.314], [1.308, 9.87, 10.17], [1.461, 0.13, 23.101], [5.296, 8.884, 22.621], [6.084, 7.144, 20.887], [0.093, 0.134, 24.573], [6.469, 5.329, 19.081], [9.298, 1.88, 24.201], [1.461, 7.13, 23.099], [9.298, 8.878, 24.203], [5.181, 7.156, 16.332], [6.495, 3.645, 21.011], [9.083, 7.183, 20.626], [9.168, 3.726, 20.821], [5.341, 7.133, 24.58], [5.133, 5.244, 20.518], [8.153, 0.13, 24.629], [10.235, 5.434, 20.468], [2.573, 1.88, 22.817], [7.795, 3.705, 19.273], [3.528, 5.826, 19.484], [3.554, 8.572, 19.313], [0.094, 7.133, 24.574], [8.153, 3.631, 24.628], [4.046, 8.879, 24.204], [6.71, 7.13, 23.106], [1.05, 5.35, 18.93], [0.046, 5.386, 22.616], [2.654, 10.438, 18.826], [7.821, 1.88, 22.817], [1.095, 9.034, 18.793], [7.774, 3.7, 17.181], [3.606, 2.963, 15.754], [1.461, 3.63, 23.1], [5.18, 9.024, 20.498], [8.152, 7.129, 24.63], [5.342, 0.132, 24.578], [7.822, 5.381, 22.816], [9.451, 0.494, 17.266], [5.365, 1.854, 20.56], [7.824, 8.88, 22.817], [5.342, 3.632, 24.58], [4.045, 5.38, 24.206], [1.193, 7.214, 20.756], [1.247, 3.527, 20.897], [4.046, 1.879, 24.206], [7.809, 0.028, 18.635], [4.097, 3.409, 20.301], [0.047, 8.885, 22.617], [5.295, 5.385, 22.622], [9.676, 8.444, 15.19], [0.093, 3.632, 24.572], [2.901, 3.631, 24.628], [5.299, 1.918, 16.165], [9.155, 0.216, 20.329], [10.472, 1.873, 20.546], [6.405, 0.093, 21.039], [6.71, 0.129, 23.106], [9.423, 2.417, 18.825], [0.573, 0.394, 13.75], [0.821, 7.153, 16.995], [2.901, 0.13, 24.628], [2.075, 7.125, 18.846], [0.046, 1.885, 22.615], [2.574, 8.881, 22.813], [1.188, 0.137, 20.931], [9.297, 5.38, 24.202], [6.71, 3.631, 23.106], [5.295, 1.886, 22.622], [7.65, 7.102, 19.036], [3.963, 0.402, 20.271], [2.9, 7.13, 24.627], [10.263, 8.97, 20.415], [2.573, 5.381, 22.815], [6.69, 3.379, 15.541], [6.578, 8.908, 19.1], [6.76, 3.291, 13.544], [4.128, 7.027, 15.466], [10.018, 7.918, 12.894], [7.07, 7.633, 13.79], [5.304, 5.202, 13.368], [2.855, 9.614, 13.89], [2.976, 3.438, 17.461], [1.588, 7.093, 15.846], [4.97, 4.344, 15.233], [4.182, 6.936, 14.113], [9.407, 4.6, 16.591], [6.514, 7.473, 16.116], [2.59, 1.601, 14.855], [5.295, 0.754, 16.96], [1.168, 1.491, 18.63], [6.843, 8.212, 15.018], [7.441, 8.468, 12.759], [6.796, 1.864, 19.142], [8.998, 5.408, 18.742], [3.279, 8.18, 12.615], [2.92, 6.91, 16.188], [1.107, 7.196, 14.567], [9.038, 8.751, 18.606], [4.084, 0.412, 17.522], [10.385, 7.871, 14.21], [7.434, 7.073, 17.039], [2.49, 3.97, 19.242], [10.341, 9.098, 16.871]]}, "structure_after_r2SCAN": {"cell_angstrom": [10.5, 10.5, 30.0], "elements": "O O Si Si O O O O O Si O O O Si Si Si O O Si O Si O O Si O Si O Si O O O O O O O Si Si O Si O Si Si Si O O O Si Si O Si O O O O Si O O Si O O O O O O Si O O O O O Si O Hf O O O O Hf Hf Hf O O O O O Hf O Hf O Hf O O O O Hf Hf O O Hf O O O Hf Hf Hf O O O O Hf O O Hf O O Hf Hf O O O O O O O O Hf O Hf O O O O Hf O O O Hf Hf O Hf O O Hf O Sc O O B O B Sc O O B O O Sc B O B O O O O O Sc O O O O B O Sc Sc", "tags": "010111000101001111101011001110110110000000100001010000011011101101010011221212221111212121112222121211121222112221121122122111121112122122211212111111111111111111111111111111", "positions_angstrom": [[4.548, 9.423, 6.411], [9.768, 3.794, 9.397], [1.286, 8.733, 9.02], [1.454, 1.011, 10.031], [9.348, 2.348, 13.23], [3.035, 1.142, 10.512], [8.358, 1.677, 8.582], [8.595, 7.397, 7.875], [8.01, 4.345, 7.687], [3.629, 4.677, 11.183], [7.079, 8.586, 5.922], [0.611, 1.733, 11.233], [4.397, 6.359, 8.798], [4.321, 5.8, 7.302], [5.023, 7.115, 10.094], [10.017, 2.296, 17.039], [8.694, 8.668, 10.181], [8.374, 4.085, 11.562], [9.286, 4.86, 10.51], [0.946, 1.65, 8.564], [8.033, 7.446, 9.373], [2.76, 8.645, 8.333], [5.835, 1.313, 9.806], [1.831, 0.404, 14.389], [8.089, 6.135, 5.695], [7.242, 4.876, 6.342], [4.411, 8.326, 10.917], [4.316, 1.931, 9.892], [-0.291, 3.641, 16.244], [6.336, 0.711, 5.44], [6.446, 7.579, 9.522], [2.376, 5.2, 10.306], [6.229, 2.314, 7.479], [8.548, 4.645, 14.296], [3.453, 4.457, 12.802], [0.662, 1.818, 6.953], [0.393, 9.435, 6.346], [3.767, 2.085, 8.413], [6.037, 2.273, 5.881], [2.039, 2.406, 6.377], [8.977, 3.139, 8.15], [6.831, 1.205, 8.479], [10.142, 1.182, 12.422], [0.237, 0.528, 6.047], [6.647, 10.227, 7.858], [4.456, 2.57, 5.74], [3.451, 2.866, 6.996], [8.758, 9.141, 11.717], [1.895, 8.942, 5.904], [1.219, 6.394, 10.505], [9.952, 2.892, 6.868], [6.951, 3.549, 5.37], [3.434, 4.455, 7.278], [9.718, 8.455, 5.752], [8.378, 7.651, 6.287], [4.369, 3.376, 10.6], [0.053, 5.54, 11.217], [3.227, 8.516, 6.759], [9.076, 10.715, 11.701], [1.896, 7.479, 11.421], [6.936, 6.75, 13.249], [3.613, 6.975, 6.431], [1.447, 10.383, 15.954], [4.879, 5.808, 11.19], [6.135, 9.835, 6.361], [8.34, 6.013, 9.982], [0.512, 7.299, 9.197], [6.374, 0.922, 16.282], [0.296, 9.447, 7.959], [5.799, 5.492, 6.736], [8.3, 3.594, 13.076], [1.27, 9.886, 10.174], [0.953, 0.529, 22.479], [4.788, 9.283, 22.0], [5.654, 7.576, 20.212], [-0.416, 0.533, 23.952], [6.084, 5.727, 18.507], [8.79, 2.278, 23.579], [0.952, 7.529, 22.478], [8.79, 9.277, 23.582], [5.046, 7.424, 16.066], [5.988, 4.023, 20.407], [8.66, 7.599, 20.003], [8.74, 4.063, 20.229], [4.833, 7.532, 23.958], [4.677, 5.614, 19.856], [7.644, 0.528, 24.008], [9.868, 5.759, 19.861], [2.065, 2.279, 22.196], [7.357, 4.059, 18.726], [3.11, 6.196, 18.825], [3.177, 8.942, 18.593], [-0.415, 7.532, 23.953], [7.644, 4.029, 24.006], [3.537, 9.278, 23.583], [6.201, 7.529, 22.484], [0.638, 5.728, 18.305], [-0.463, 5.785, 21.995], [2.326, 10.739, 17.894], [7.313, 2.279, 22.196], [0.693, 9.439, 18.262], [7.436, 4.026, 16.692], [3.306, 3.559, 14.745], [0.952, 4.029, 22.478], [4.774, 9.45, 19.79], [7.644, 7.528, 24.009], [4.833, 0.531, 23.957], [7.313, 5.78, 22.195], [9.269, 0.91, 16.565], [4.853, 2.227, 19.919], [7.315, 9.278, 22.196], [4.833, 4.031, 23.958], [3.537, 5.778, 23.584], [0.767, 7.571, 20.197], [0.801, 3.942, 20.255], [3.538, 2.278, 23.585], [7.528, 0.528, 17.956], [3.68, 3.779, 19.385], [-0.462, 9.283, 21.996], [4.787, 5.784, 22.001], [9.449, 8.66, 14.701], [-0.416, 4.03, 23.951], [2.392, 4.03, 24.006], [4.702, 2.153, 15.281], [8.689, 0.569, 19.743], [10.087, 2.261, 19.954], [5.901, 0.491, 20.45], [6.202, 0.528, 22.485], [8.93, 2.599, 18.258], [0.436, 0.313, 13.542], [0.589, 7.566, 16.468], [2.392, 0.529, 24.007], [1.687, 7.499, 18.315], [-0.463, 2.284, 21.994], [2.066, 9.279, 22.192], [0.663, 0.541, 20.39], [8.789, 5.779, 23.58], [6.201, 4.029, 22.484], [4.786, 2.284, 22.0], [7.257, 7.508, 18.497], [3.506, 0.791, 19.496], [2.392, 7.529, 24.006], [9.829, 9.387, 19.824], [2.065, 5.779, 22.194], [6.436, 3.183, 15.212], [6.213, 9.412, 18.383], [6.707, 3.278, 13.253], [3.995, 7.305, 15.2], [9.946, 8.266, 12.429], [6.983, 8.088, 13.458], [5.515, 5.475, 13.211], [2.923, 9.972, 13.695], [2.596, 4.203, 16.421], [1.454, 7.528, 15.407], [5.092, 4.585, 14.923], [4.11, 7.115, 13.863], [8.914, 5.204, 16.12], [6.344, 7.734, 15.702], [2.173, 1.962, 14.474], [5.003, 1.125, 16.153], [0.877, 1.99, 18.017], [6.551, 8.599, 14.664], [7.358, 8.972, 12.49], [6.345, 2.217, 18.571], [8.586, 5.765, 18.249], [3.202, 8.421, 12.474], [2.749, 7.326, 15.839], [1.079, 7.721, 14.105], [8.66, 9.179, 17.943], [4.001, 0.554, 16.863], [10.278, 8.226, 13.746], [7.362, 7.231, 16.462], [2.059, 4.293, 18.274], [10.022, 9.45, 16.37]]}, "run_times": ["melt and quench of 2 cells with the learned potential PET-MAD, 64 runs (174 atoms): 3,039 to 5,379 s each on 4 vCPUs (AMD EPYC).", "r²SCAN relaxation, 127 runs (174 atoms): 98 to 826 s each on 16 vCPUs (AMD EPYC, Intel Xeon).", "HSE06 single point, 4 runs (174 atoms): 584 to 919 s each on 16 vCPUs (AMD EPYC, Intel Xeon)."]}